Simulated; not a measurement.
{"formula": "Mg4SnSi", "space_group": "R-3m", "property": "Bader charges", "method": {"name": "r²SCAN, with Bader's analysis of the density", "program": "our DFT code", "known_error": "In our tests on over 100 crystals, our DFT code's and VASP's mean charges of an element differed by 0.01 e in the median, and by about 0.3 e at most, in perchlorates, where our DFT code's match a calculation with all the electrons."}, "notes": ["A Bader charge is not an oxidation state: in a salt it's usually smaller, and in an alloy it also counts how the atoms share the space.", "Our own script averages the atoms' charges, and gives any maximum of the density on a bond between two like atoms of a non-metal or metalloid to those atoms.", "The values leave out spin–orbit coupling.", "The remaining notes are on the crystal's structure and ground state.", "With spin–orbit coupling a gap in r²SCAN is usually too narrow, so it needn't be nearer the real one than the gap without."], "caution": "The crystal's structure or ground state is in some doubt; see the notes after the results.", "structure": {"cell": {"a": 4.636, "c": 22.674}, "sites": [["Mg", "6c", 0, 0, 0.1283], ["Mg", "6c", 0, 0, 0.3788], ["Sn", "3a", 0, 0, 0], ["Si", "3b", 0, 0, 0.5]], "relaxed_in": "r²SCAN", "starting_structure": "a calculated one from the Materials Project"}, "values": {"mean_charges_e": {"Mg": 1.54, "Sn": -3.04, "Si": -3.11}, "mean_basin_volumes_Å3": {"Mg": 7.6, "Sn": 57.7, "Si": 52.5}}, "ground_state": {"method": "r²SCAN", "program": "our DFT code", "energy_above_hull_meV_per_atom": 20, "magnetic_order": "none"}, "notes_on_the_results": {"notes": ["The remaining notes are on the crystal's structure and ground state.", "In r²SCAN, a gap as narrow as this crystal's is often half the real one, or less."]}, "run_times": {"this_property": ["Our DFT code, r²SCAN single point with Bader charges (6 atoms, 256 k-points): 8 s on 4 vCPUs (AMD EPYC)."]}}